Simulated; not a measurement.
{"formula": "CdS", "space_group": "P6_3mc", "property": "the elastic constants, and the bulk, shear and Young's moduli", "method": {"name": "small strains, starting from the crystal as relaxed in r²SCAN+D4", "program": "our DFT code", "run_in": "r²SCAN+D4", "as_run": ["Our DFT code strained the relaxed crystal, in r²SCAN+D4."], "in_general": "The cell is strained slightly along each independent direction, its atoms are relaxed, and the elastic constants are read from the stresses, in the ground state's own method and magnetic order. The moduli are Hill's means for a dense polycrystal at 0 K. They say how a perfect crystal gives at first, and nothing of when it yields or breaks. Our DFT code, VASP or ABINIT gives the forces and stresses, and our own scripts fit the constants to them. Outside our DFT code they also relax the atoms, and they correct VASP's stress for its cutoff."}, "notes": ["Our DFT code strained the relaxed crystal, in r²SCAN+D4."], "structure": {"cell": {"a": 4.149, "c": 6.737}, "sites": [["Cd", "2b", "1/3", "2/3", 0], ["S", "2b", "1/3", "2/3", 0.3773]], "relaxed_in": "r²SCAN+D4", "starting_structure": "a measured one from the Crystallography Open Database"}, "values": {"bulk_modulus_in_GPa": 62, "shear_modulus_in_GPa": 16, "Young's_modulus_in_GPa": 45}, "notes_on_the_results": {"notes": ["Elastic constants in GPa (atoms relaxed under strains of about 1%, x along a and y in the plane of a and b): C₁₁ = 85.5, C₁₂ = 54.2, C₁₃ = 46.7, C₃₃ = 93.8, C₄₄ = 14.4.", "A polycrystal, by Hill's mean: bulk modulus 62.2 GPa, shear modulus 16.4 GPa, Young's modulus 45.3 GPa, Poisson's ratio 0.38.", "A scan of these strained cells with the program dftd4 found no sharp step in D4."]}, "run_times": {"this_calculation": ["Our DFT code, r²SCAN+D4 relaxation in a fixed cell for the elastic constants, 5 runs (4 atoms, 245 k-points, 3 steps): 8 to 35 s each on 4 vCPUs (Intel Xeon), summing to 1.8 min.", "dftd4, D4 dispersion coefficients under strain (4 atoms): 1 s on 4 vCPUs (AMD EPYC).", "Together these used 7.1 vCPU-minutes."]}}